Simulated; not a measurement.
{"film": "Ni2Al3", "face": "Ni₂Al₃(10-11)", "precursor": "Ni(CO)4", "co_reactants": ["Al(C2H5)3"], "about": "A calculated cycle of thermal atomic layer deposition (ALD), in growth on one face of the film itself, so it says nothing of nucleation on another material. Its values are calculated, and use a measurement only where they say so. The precursor and the process may never have been tried, and volatility wasn't calculated. * marks an adsorbed species, (g) a gas and (s) a solid. Formulas show which atoms are joined, and no multiple bonds.", "caveat": "In rev-vdW-DF2's tests of this slab with Cl, CO and an adatom, a finer k-mesh than the energies' moved an energy of adsorption by up to 0.01 eV (0.9%), a wider cell (where the site was the same) by 0.01 eV (0.9%), and more held layers by 0.04 eV (2.9%), where the percentages are of those energies' mean size.", "series": ["Thermal ALD on Ni₂Al₃(10-11) with Al(C2H5)3, in which the metal's precursor changes", "Thermal ALD on Ni₂Al₃(10-11) from Ni(CO)4, in which the co-reactant changes", "Thermal ALD from Ni(CO)4 and Al(C2H5)3, in which the film or its face changes"], "conditions": "Ni(CO)4 at 10 Pa for 2 s, then Al(C2H5)3 at 100 Pa for 10 s, each followed by 5 s in vacuum. Single Al(C2H5)3 units are in equilibrium with larger molecules, which are taken to land as such units with no barrier.", "method": {"slab": "The slab was cut from the crystal at rev-vdW-DF2's lattice (a = 4.023, c = 4.895 Å), and is 8.5 Å thick, with its lowest 56% of atoms held and Al outermost. In rev-vdW-DF2 it had the lowest surface energy of 27 endings of 9 low-index faces that aren't polar, each in its smallest cell, at chemical potentials midway between those of the film's equilibria with its two neighbouring solids.", "dft": "Plane-wave PAW DFT in our DFT code. Each adsorbed fragment and each step was calculated alone on a slab about 11 to 14 Å wide. Learned potentials proposed poses and paths, and rev-vdW-DF2 gave the structures and the adsorbates' harmonic vibrations. r²SCAN+rVV10, optB88-vdW and RPBE are single points on those. optB88-vdW is close kin to rev-vdW-DF2, so their agreement shows little. RPBE has no dispersion, and can leave a molecule unbound on those structures, which acts as a false barrier to its landing, so its kinetics means little for bulky precursors.", "network": "The steps were listed by rule: the loss of each ligand, the scissions of small fragments, chosen transfers of H and of ligands, and the ways to volatile products. A step outside that list may be faster. A metal complex or silane that any of our cycles doses is taken only in the pose in which it lands, even where a step makes it on the face. Some have a form that is lower by 0.2 to about 2 eV, so such a step can be far too slow. No step here joins C* to C2*, which can matter. The co-reactant by itself runs on all this cycle's steps, which depend on the precursor's ligands, so its own deposit, and whether growth counts as self-limited, can differ greatly between cycles on one face.", "rates": "Harmonic transition-state theory, on the adsorbates' own modes less a saddle's lowest, with those under 50 cm⁻¹ raised to that, and ideal gases with their full entropy. There's no tunnelling, and equivalent paths count once. Diffusion and a molecule's landing in its adsorbed state are assumed to have no barrier. An atom joins or leaves a solid, with no barrier, as a bare adatom. On a flat face a lone one usually lies well above the solid, so the last ligand may leave more easily at a real step or island. A metal atom can also do so with one of the face's O, as at a kink, and in a further run with one halogen. Either can give etching, which may or may not be real. Where DFT's layers of a compound film's own elements, or of Al or Zn, gather into islands, atoms also pass straight between those and the solids, which can speed etching as well as growth, though a step's values are a lone adatom's. Other atoms first have to leave theirs.", "simulation": "Our own mean-field rate equations, with 15 sites a nm² and nothing fitted to measurements, ran from the clean face for up to 100 cycles. Residues can go on building up for thousands, so even a growth that isn't marked as still changing may later fall, or stop. By-products never return, one with a metal, Si or B but no C or H leaves no faster than its vapour pressure in that functional allows (where it isn't also a reactant, and the calculated solids and 100 Pa of O2 can make it up; RPBE's is often many powers of ten above the others', and can give false etching), and the face keeps its structure. In a cycle, residues stay on top and block the face, and a solid that their chemical potentials favour is only noted. The precursor was also run by itself, on the steps that all its cycles on this face share, and once more with its metal's carbides, nitrides, oxides and phosphides free to grow and one atomic layer of the film within reach. Any carbon of its own can also become graphite, with no barrier, in a third such run, and in no other. In those three its own O, and its N except on a nitride, are crowded as its other fragments are. No other solid has a surface of its own, so the model can miss the growth of an oxide that ends a real window. The cycles ended sooner only where they repeated exactly, or were very slow to integrate. Any others are marked as still changing if their deposit varied by over 5% plus 0.005 atoms a nm² in the last 30, unless they swing. A swing's mean can depend on the time steps. The metal and each calculated compound of the film's two elements can grow, with no barrier to nucleation or to mixing, though a bare metal atom reaches a compound only through its pure solid, and one atomic layer of the earlier film can react in each cycle, or in the whole of a reactant's run by itself. Many windows rest on that depth. Bare foreign adatoms that are under 1e-20 a site name no solid, unless the face also holds islands of them, or bare carbon chains.", "crowding": "A fragment's binding weakens as in DFT's layers of it, or of one with the same two or more atoms other than H, and steeply beyond the densest, which a small cell can make too sharp for a large ligand. Any other, and NH3, is raised by the layer's spreading pressure times its van der Waals footprint, and if it's volatile by at most its binding. Any attraction in DFT's layers is left out, unless single atoms gather into islands. A gas with a calculated vapour pressure counts as volatile above 1e-4 Pa, a sharp switch that can itself start or stop the growth. Only this cycle's own layers lend their curves, so another cycle on this face may crowd the same fragment differently. A molecule that may lie on top of the layer takes almost no room, so one that evaporates slowly can pile up past a layer. A metal complex's saddle is raised as its reactants are, and any other by the mean of its two sides. There are no hydrogen bonds between unlike species, so NH3 and H2O are hindered too much. In 5678 of our rev-vdW-DF2 calculations of a fragment or a saddle in a layer of another, made after this rule was chosen, the mean rise was 0.52 eV, and 0.80 eV by this rule, whose mean error was 0.50 eV (77% of the rises' mean size). 40% of those layers were of O, CO, Cl or F, and 75% on pure metals. A full layer can jam, since a step's products need their whole size in it, which can give a false lack of growth. Growth can be very sensitive to those sizes: making one residue 7% smaller cut one cycle's a hundredfold, and giving fragments that differ only in H their own sizes, in place of one, moved some onsets by over 200 K, in several functionals alike. The model also assumes that H crowds only H, that bare metal atoms crowd only each other, that a co-reactant's own O, N, halogen, Si, B, Al or Zn species crowd only each other (but for O beside a halide or oxide precursor), and that all the rest crowd each other. In DFT's layers those groups do crowd each other. The assumption stands in for a real layer's defects and for reactions on top of it, so the groups' amounts can add up to more than a real face holds. One further run has a single group."}, "checks_against_measurements": ["This model missed our pass mark against published processes (70% of each outcome right, and temperatures within 50 K, better than guessing their median and 75% in order). So did an earlier version, whose cases guided its changes. It ran at its own doses, on flat faces, and is fitted to no case, but wasn't built blind to any. Growth counted, self-limited or not, at any temperature that the paper tried, unless one foreign solid stayed favoured. The figures are rev-vdW-DF2's. Its new cases are too few for a pass. Of 6 processes that grew the metal, it grew it in 3, but all of those are just old cases with one more dose. In 6 that grew an oxide or a nitride, it grew no metal, but nothing else either. For 7 precursors, its temperatures of decomposition were a mean 219 K from the published ones (42% of the absolute temperature; +162 K with its sign), or 120 K (23%; +40 K) if their carbon can become graphite, against 85 K for guessing their median. Many of the published ones are only upper bounds, and one is disputed. On the old cases, which are no test of the changes, it grew the metal in 19 of the 24 that did (RPBE in 4, and rev-vdW-DF2 in 2 if every adsorbate crowds every other), and wrongly in 3 of the 11 that didn't. It was off by 78 K (16%; +58 K) in 18 lowest reported temperatures of growth, against 47 K for guessing, and by 267 K (50%; +255 K) in 8 of decomposition, or 126 K (24%; +37 K) with graphite, against 86 K. Temperatures outside 50 to 650 °C count as those ends, and without graphite 9 of the 15 precursors didn't decompose below 650 °C. Most of the processes that grew the metal burn the ligands of Ru, Rh or Ir, and none confirms the model's growth from a chloride, or of a silicide or an aluminide.", "The model also missed our pass mark on published processes for Co, Cu, Ni, Pt, W and four nitrides, with no silicide or aluminide among them. They were listed beforehand, but the model was then changed after runs on closely related cycles, and a few weren't calculated. In rev-vdW-DF2 it grew the metal in 13 of 15 that did (7 if every adsorbate crowds every other, and 4 in RPBE), though two of those were only a Cu precursor's own decomposition. The count stayed at 13 until more of nitrogen's steps were added, which made it 14, but that came after these results had been seen, so the gain is no test. It grew the metal in just 2 of 12 more that had been set aside as poorer tests. It grew a conducting nitride in 2 of 10 that did, and only from 450 °C. Of 28 that gave an oxide, another nitride or nothing, it wrongly grew the conductor in 11 (4 with that crowding), and nothing in 14. With O₂ or O₃ as the only co-reactant, all 12 processes of Co, Cu, Ni and W really gave oxides, but it gave the metal in 7. It was off by a mean 122 K (23% of the absolute temperature; +89 K with its sign) in 11 lowest reported temperatures of growth, most of all on the nitrides, against 79 K for guessing their median. In 11 temperatures of decomposition, many only bounds and none on Cu or Ni, it was off by 264 K (51%; +264 K), or 135 K (26%; +84 K) with graphite, against 66 K. Those figures count as 650 °C the 2 that didn't grow below that, and the 7 that didn't decompose (1 with graphite).", "Against the tabulated enthalpies of 26 whole reactions of 12 precursors (halides, carbonyls and RuO₄), for each molecule of precursor, the mean absolute error was 1.57 eV (47% of the mean size) in rev-vdW-DF2, 1.59 (47%) in r²SCAN+rVV10, 1.94 (57%) in optB88-vdW and 1.76 (52%) in RPBE. Every one was too far uphill in every method, so the methods' spread doesn't show this error. VASP repeated three of them in all but RPBE, and was a further 0.05 to 0.36 eV uphill (2% to 13% of the error). In rev-vdW-DF2, 93 differences between them of over 0.3 eV (5.1 on average) were 15% off, and 95% had the right sign. So rev-vdW-DF2 missed our pass mark (0.5 eV and 15%). For 3 that burn two precursors' ligands, the mean absolute error was 5.53 eV (8.9% of the mean size) in rev-vdW-DF2, 4.46 (7.1%) in r²SCAN+rVV10, 5.67 (9.1%) in optB88-vdW and 4.88 (7.8%) in RPBE. So rev-vdW-DF2 missed our pass mark (the same).", "Against 15 barriers of small molecules on Ru, Rh, Ir and NiAl, derived from measurements (three are those of functionals that match molecular beams, one of them RPBE), the mean absolute error was 0.41 eV (46% of the mean size) in rev-vdW-DF2, 0.50 (55%) in r²SCAN+rVV10, 0.35 (39%) in optB88-vdW and 0.16 (18%) in RPBE. On average rev-vdW-DF2 put the 7 from the gas 0.56 eV (77%) too low, the 5 splittings on the surface 0.29 eV (31%) too low and the 3 recombinations 0.28 eV (22%) too high. In rev-vdW-DF2, 29 differences between them of over 0.2 eV (0.87 on average) were 58% off, and 86% had the right sign. So rev-vdW-DF2 missed our pass mark (0.2 eV and 25%, with differences under 50% off and 85% right in sign). RPBE met it. Trends between faces are barely tested. No measured case had a halogen, a precursor or a large ligand, or was on Mo or a silicide.", "Against 9 binding energies of H, O and small molecules on Ru, Rh and Ir, derived from measurements, the mean absolute error was 0.33 eV (29% of the mean size) in rev-vdW-DF2, 0.49 (43%) in r²SCAN+rVV10, 0.33 (29%) in optB88-vdW and 0.29 (25%) in RPBE. In rev-vdW-DF2, all of them were too strong. RPBE's error is mostly that of NH₃ and two alkanes, which it binds too weakly or not at all. In rev-vdW-DF2, 7 differences between them of over 0.2 eV (0.61 on average) were 25% off, and 100% had the right sign. So rev-vdW-DF2 missed our pass mark (0.2 eV and 25%, with differences under 50% off and 85% right in sign). Trends between faces are barely tested. No measured case had a halogen, a precursor or a large ligand, or was on Mo or a compound."], "this_network": {"fragments": 40, "steps": {"with a saddle": 58, "with no saddle on their lowest proposed path": 1, "dropped, since a fragment of theirs falls apart by itself": 1}, "layers": 13}, "how_steps_are_given": "Each functional's list is the reaction energy and the barrier (electronic, in eV), and log10 of the rate constant per second at 200, 300 and 400 °C. All are for the bare face, and count from reactants that lie apart, so crowding changes them. A rate is the constant times each reactant's coverage, and a landing's is for one site at its dose's pressure. The bonds and the prefactor are rev-vdW-DF2's, and the prefactor goes with the electronic barrier at 300 °C. The lists of fastest steps rank only scissions, chosen transfers and desorption, and not additions or most other reverse steps, which may be faster.", "cycle": {"simulation": "rev-vdW-DF2's at 50 °C", "outcome": "unlimited growth, off the film's composition, with solid C favoured", "its last cycle's balance for each Ni atom, to two figures, without traces but with side reactions, which an endless supply of gas can make huge": "0.076 [Al(C2H5)3]2(g) + Ni(CO)4(g) → Ni(s) + 0.14 Al(C2H5)3(g) + 4.1 CO(g)", "route": "One closed route along that cycle's net flows, for one unit of Ni. Others run beside it, so its net reaction needn't be the balance. On balance this route takes up no Al(C2H5)3.", "net": {"reaction": "Ni(CO)4(g) → Ni(s) + 4 CO(g)", "electronic energy, and free energy at 200, 300 and 400 °C with each gas at 1 bar, in eV": {"rev-vdW-DF2": [2.85, 0.69, 0.28, -0.12], "r²SCAN+rVV10": [2.96, 0.81, 0.4, 0.0], "optB88-vdW": [2.76, 0.6, 0.19, -0.21], "RPBE": [2.65, 0.5, 0.09, -0.31]}, "agreement": "The functionals agree on the sign at 300 °C, where they differ by up to 0.31 eV, or 129% of its mean size.", "by_other_methods": {"about": "Enthalpy at 298 K, partly from measurement. The gases and the solid's free atoms are in each method, in Gaussians, with rev-vdW-DF2's vibrations. The atoms condense by their elements' measured enthalpies of sublimation (CRC Handbook, 2000), and a compound forms from its elements in rev-vdW-DF2. It has no spin–orbit coupling, whose lowering of a heavy atom would put deposition further downhill. No rate or simulation uses it. Against the tabulated enthalpies of 12 reductions of gaseous halides and oxides by H₂, the mean absolute error was 0.46 eV (20% of the mean size) in ωB97M-V, 0.55 (23%) in ωB97M(2) and 0.35 (15%) in CCSD(T). So ωB97M-V missed our pass mark (0.5 eV and 15%). On the 26 reactions by which the slabs' methods were checked, the mean absolute error was 0.72 eV (21% of the mean size) in ωB97M-V, 0.85 (25%) in ωB97M(2) and 0.32 (9.4%) in CCSD(T). On the 3 that burn ligands, the mean absolute error was 1.68 eV (2.7% of the mean size) in ωB97M-V, 1.68 (2.7%) in ωB97M(2) and 0.32 (2.1%) in CCSD(T) (on the 1 that gave a value). No scored case had Rh or Ir. The double hybrid ωB97M(2) can break down on Ni and Co complexes: it gives 4.0 eV for Ni(CO)4 → Ni + 4 CO, over twice CCSD(T)'s 1.9. No scored case had Co.", "enthalpy_at_25_°C_eV": {"CCSD(T)": 1.86, "ωB97M-V": 0.74, "ωB97M(2)": 4.01}}}, "doses": [{"dose": "Ni(CO)4", "sum": "Ni(CO)4(g) → Ni(CO)2* + 2 CO(g)", "steps": [{"step": "Ni(CO)4(g) → Ni(CO)4*", "rev-vdW-DF2": [-2.14, 0.0, 3.8, 3.7, 3.7], "r²SCAN+rVV10": [-2.46, 0.0, 3.8, 3.7, 3.7], "optB88-vdW": [-2.34, 0.0, 3.8, 3.7, 3.7], "RPBE": [-0.37, 0.0, 1.5, 0.8, 0.4]}, {"step": "Ni(CO)4* → Ni(CO)3* + CO*", "rev-vdW-DF2": [-0.7, 9.8, 10.2, 10.5], "r²SCAN+rVV10": [-0.89, 0.19, 10.3, 10.7, 10.9], "optB88-vdW": [-0.61, 0.26, 9.5, 10.0, 10.3], "RPBE": [-0.83, 9.9, 10.3, 10.6], "bonds_at_the_saddle": "Ni–C 2.79 Å", "log10_prefactor": 12.3}, {"step": "Ni(CO)3* → Ni(CO)2* + CO*", "rev-vdW-DF2": [-0.75, 0.26, 10.2, 10.6, 11.0], "r²SCAN+rVV10": [-0.86, 0.33, 9.4, 10.0, 10.5], "optB88-vdW": [-0.79, 0.27, 10.1, 10.6, 10.9], "RPBE": [-0.78, 0.19, 10.9, 11.3, 11.5], "bonds_at_the_saddle": "Ni–C 2.67 Å", "log10_prefactor": 13.0}, {"step": "CO* → CO(g)", "times": "2", "rev-vdW-DF2": [1.4, 1.4, 2.3, 4.8, 6.5], "r²SCAN+rVV10": [1.64, 1.64, -0.2, 2.7, 4.8], "optB88-vdW": [1.44, 1.44, 1.9, 4.5, 6.3], "RPBE": [0.75, 0.75, 9.2, 10.5, 11.4], "log10_prefactor": 17.1}]}, {"dose": "Al(C2H5)3", "sum": "Ni(CO)2* → Ni(s) + 2 CO(g)", "steps": [{"step": "Ni(CO)2* → Ni(CO)* + CO*", "rev-vdW-DF2": [0.27, 0.85, 4.0, 5.5, 6.6], "r²SCAN+rVV10": [0.31, 1.1, 1.4, 3.4, 4.8], "optB88-vdW": [0.19, 0.81, 4.4, 5.9, 6.9], "RPBE": [0.59, 0.83, 4.2, 5.7, 6.8], "bonds_at_the_saddle": "Ni–C 2.67 Å", "log10_prefactor": 13.0}, {"step": "Ni(CO)* → Ni* + CO*", "rev-vdW-DF2": [0.51, 0.95, 2.9, 4.6, 5.8], "r²SCAN+rVV10": [0.51, 1.1, 1.2, 3.2, 4.7], "optB88-vdW": [0.42, 0.89, 3.5, 5.1, 6.2], "RPBE": [0.84, 0.94, 3.0, 4.7, 5.9], "bonds_at_the_saddle": "Ni–C 2.59 Å", "log10_prefactor": 12.9}, {"step": "CO* → CO(g)", "times": "2", "values": "as above"}, {"step": "Ni* → Ni(s)", "reaction_energy_eV": {"rev-vdW-DF2": 0.06, "r²SCAN+rVV10": -0.2, "optB88-vdW": 0.13, "RPBE": 0.2}}]}]}, "competing_reactions": {"fastest_steps_of_each_reactant_and_ligand": {"Ni(CO)4*": [{"step": "Ni(CO)4* → Ni(CO)3* + CO*", "values": "as above"}, {"step": "Ni(CO)4* → Ni(CO)4(g)", "rev-vdW-DF2": [2.14, 2.14, -3.6, 0.4, 3.2], "r²SCAN+rVV10": [2.46, 2.46, -6.9, -2.4, 0.8], "optB88-vdW": [2.34, 2.34, -5.7, -1.3, 1.7], "RPBE": [0.37, 0.37, 13.0, 13.1, 13.1], "log10_prefactor": 19.3}], "CO*": [{"step": "CO* → C* + O*", "rev-vdW-DF2": [-2.45, 0.53, 7.4, 8.4, 9.0], "r²SCAN+rVV10": [-2.65, 0.62, 6.4, 7.5, 8.3], "optB88-vdW": [-2.54, 0.45, 8.2, 9.0, 9.6], "RPBE": [-2.36, 0.56, 7.0, 8.1, 8.8], "bonds_at_the_saddle": "C–O 2.07 Å", "log10_prefactor": 13.0}, {"step": "CO* → CO(g)", "values": "as above"}], "C2H5*": [{"step": "C2H5* → C2H4* + H*", "rev-vdW-DF2": [-0.2, 1.25, 0.9, 3.0, 4.5], "r²SCAN+rVV10": [-0.19, 1.35, -0.2, 2.1, 3.7], "optB88-vdW": [-0.26, 1.23, 1.1, 3.2, 4.6], "RPBE": [-0.14, 1.29, 0.4, 2.6, 4.2], "bonds_at_the_saddle": "C–H 2.02 Å", "log10_prefactor": 14.0}, {"step": "C2H5* → CH3CH* + H*", "rev-vdW-DF2": [0.01, 1.47, -1.6, 0.9, 2.6], "r²SCAN+rVV10": [0.05, 1.57, -2.6, 0.0, 1.9], "optB88-vdW": [-0.04, 1.52, -2.1, 0.5, 2.3], "RPBE": [0.02, 1.52, -2.1, 0.5, 2.3], "bonds_at_the_saddle": "C–H 1.72 Å", "log10_prefactor": 13.8}, {"step": "C2H5* → CH2* + CH3*", "rev-vdW-DF2": [-0.41, 1.93, -6.6, -3.1, -0.6], "r²SCAN+rVV10": [-0.44, 2.04, -7.7, -4.0, -1.4], "optB88-vdW": [-0.47, 1.93, -6.5, -3.1, -0.6], "RPBE": [-0.45, 1.94, -6.7, -3.2, -0.7], "bonds_at_the_saddle": "C–C 2.23 Å", "log10_prefactor": 13.9}]}, "the_precursor_alone": {"about": "One dose and purge of the precursor on the clean face at 400 °C, in rev-vdW-DF2's simulation.", "gases_given_off_less_taken_up_per_nm2": {"CO(g)": 140000, "Ni(CO)4(g)": -35000}, "left_on_each_nm2": {"Ni*": 12, "C*": 2.6, "O*": 2.6}, "one_of_its_routes": "Ni(CO)4(g) → Ni(s) + 4 CO(g)", "steps": [{"step": "Ni(CO)4(g) → Ni(CO)4*", "values": "as above"}, {"step": "Ni(CO)4* → Ni(CO)3* + CO*", "values": "as above"}, {"step": "Ni(CO)3* → Ni(CO)2* + CO*", "values": "as above"}, {"step": "Ni(CO)2* → Ni(CO)* + CO*", "values": "as above"}, {"step": "Ni(CO)* → Ni* + CO*", "values": "as above"}, {"step": "CO* → CO(g)", "times": "4", "values": "as above"}, {"step": "Ni* → Ni(s)", "values": "as above"}]}, "by_thermodynamics": {"about": "Each reactant's most favourable overall reaction by itself or with the film, whatever its rate, among the calculated solids and this network's gases, by rev-vdW-DF2's free energy at 300 °C.", "Ni(CO)4": {"reaction": "11/3 Ni2Al3(s) + Ni(CO)4(g) → 4/3 Al2O3(s) + 25/3 NiAl(s) + 4 C(s)", "electronic energy, and free energy at 200, 300 and 400 °C with each gas at 1 bar, in eV": {"rev-vdW-DF2": [-15.42, -13.71, -13.37, -13.03], "r²SCAN+rVV10": [-16.81, -15.1, -14.76, -14.42], "optB88-vdW": [-15.7, -13.98, -13.65, -13.3], "RPBE": [-11.75, -10.04, -9.71, -9.36]}, "agreement": "The functionals agree on the sign at 300 °C, where they differ by up to 5.05 eV, or 39% of its mean size."}, "Al(C2H5)3": {"reaction": "Al(C2H5)3(g) → 1/4 Al4C3(s) + 3/2 C(s) + 15/4 CH4(g)", "electronic energy, and free energy at 200, 300 and 400 °C with each gas at 1 bar, in eV": {"rev-vdW-DF2": [-2.5, -4.0, -4.27, -4.53], "r²SCAN+rVV10": [-2.67, -4.17, -4.44, -4.7], "optB88-vdW": [-2.47, -3.97, -4.24, -4.5], "RPBE": [-2.22, -3.72, -3.99, -4.25]}, "agreement": "The functionals agree on the sign at 300 °C, where they differ by up to 0.45 eV, or 11% of its mean size."}}, "decomposition_in_the_gas": {"method": "Single points in Gaussian bases in our DFT code, on PBE0-D3(BJ) structures, for the single steps that a search with the learned potential OrbMol-v2 found likeliest. Saddles have transition-state theory's rates, and bonds that break without one a ceiling, from rejoining at every collision. The rates are for 10 Pa of the vapour in 100 Pa of N2, and are forward ones alone, so less is lost where the products rejoin. Surfaces, chains and routes of several steps aren't counted, and can be far faster. Against 5 measured rates of silanes' and aluminium alkyls' eliminations at high pressure, the rates were off by a mean factor of 18.1 in ωB97M-V, 19.8 in PBE0-D3(BJ) and 86.0 in r²SCAN-D4. As free-energy barriers, in ωB97M-V, 8 differences between them of over 0.2 eV (0.68 on average) were 29% off, and 100% had the right sign. So ωB97M-V missed our pass mark (tenfold, with differences under 50% off and 85% right in sign). No transition metal's rate was checked, nor the slowing at low pressure. These rates aren't in the simulation.", "Ni(CO)4": {"fastest_at_400_°C": "Ni(CO)4 → Ni(CO)3 + CO", "doubts": ["Some of these results are doubtful; see the notes after them."], "log10 of a ceiling on the calculated channels' forward rate per second at 200, 300 and 400 °C": {"ωB97M-V": [4.4, 5.4, 6.0], "PBE0-D3(BJ)": [3.4, 4.7, 5.5], "r²SCAN-D4": [1.8, 3.6, 4.7], "ωB97M(2)": [0.3, 2.5, 3.9], "CCSD(T)": [2.6, 4.2, 5.1]}, "notes_on_the_results": {"doubts": ["ωB97M-V's energy of Ni(CO)4 → Ni(CO)3 + CO is 29 kJ/mol below CCSD(T)'s 131 (both electronic), so the main value is unsure."]}}, "Al(C2H5)3": {"fastest_at_400_°C": "Al(C2H5)3 → AlH(C2H5)2 + C2H4", "log10 of the calculated channels' forward rate per second at 200, 300 and 400 °C": {"ωB97M-V": [-1.5, 1.0, 2.8], "PBE0-D3(BJ)": [-0.8, 1.6, 3.3], "r²SCAN-D4": [0.5, 2.6, 4.2], "ωB97M(2)": [-2.0, 0.6, 2.4], "CCSD(T)": [-1.8, 0.8, 2.6]}}}}, "simulated_growth": {"about": "Simulated every 25 °C. Growth is the metal's atoms a nm² in the last cycle, and counts from 0.15. It's unlimited, as in chemical vapour deposition, if it's over 30 or if a dose of the precursor by itself still deposits over a quarter as much after 200 to 1,900 s of it, on the shared steps, which lack any traps or routes that this cycle's add. That deposit may then still be changing, by tenfold or more. What one reactant deposits otherwise is named at about that share, and etching is a net loss of the metal. Such rates assume an endless supply of gas. Self-limited growth needn't be saturated, since the cycle may clear the residues that stop a reactant by itself. A window is where growth is self-limited, the metal's share of the deposit is within 9 at.% of the film's, the precursor doesn't go on depositing with its residues, and no foreign solid is named. One is named only if it's favoured at the end of every dose (in unlimited growth, of the precursor's), among the elements and the incomplete set of compounds, nearly all binary, that were calculated. The face also has to hold over one atom a nm² of each of its foreign elements, even if only in whole ligands, so a solid may be favoured within a window too. Of several, the one that gains most for each of its atoms is named, though another may be more stable. Where the cycles swing, and no solid passes that test in all of them, one that passes it in over half of them is named. All four functionals put every checked deposition from a halide, a carbonyl or RuO4 too far uphill, by about half of its enthalpy's mean size, so a lack of growth, or etching, may be false even where they agree.", "doubt": "Any metal from the precursor by itself grows at this compound face's rates, though it would soon cover the face, so such growth may be false. The precursor's carbon has no sink in the model's main runs, so any that stays shuts the face, and limits the growth by assumption. A lack of deposition by the precursor alone, or a window's upper end, is therefore no sign that it's stable. In the other limit, if its carbon can also become graphite with no barrier, which may be too easy, the precursor alone first goes on depositing at 75 °C in rev-vdW-DF2. Only bare C atoms and chains become graphite, so any other fragments can jam the face, and delay that by over 100 K.", "rev-vdW-DF2": {"outcomes": {"50 to 250 °C": "unlimited growth, off the film's composition, with solid C favoured", "275 °C": "unlimited growth, with solid C favoured", "300 to 325 °C": "unlimited growth, with solid C favoured; the precursor by itself deposits more if its residues can form Ni3C (which is unstable to its elements at 300 °C, and so stands for an impure film)", "350 to 375 °C": "unlimited growth, with solid C favoured", "400 °C": "unlimited growth, with solid C favoured; the co-reactant by itself, from the clean face, goes on depositing its own metal", "425 to 550 °C": "unlimited growth, off the film's composition, with solid C favoured; the co-reactant by itself, from the clean face, goes on depositing its own metal", "575 to 625 °C": "unlimited growth, off the film's composition, with solid C favoured; a dose converts or removes nearly all of the main solid within reach, so the amounts may depend on that assumed depth; the co-reactant by itself, from the clean face, goes on depositing its own metal", "650 °C": "unlimited growth, off the film's composition, with solid C favoured; the co-reactant by itself, from the clean face, goes on depositing its own metal"}, "°C": [100, 150, 200, 250, 300, 350, 400], "Ni in a cycle": [1.6, 59, 350, 900, 620, 320, 360], "Al in a cycle": [0.37, 5.7, 89, 580, 1000, 520, 650], "Ni from the precursor alone, with no sink for its carbon": [5.0, 75, 480, 2000, 3700, 1200, 430], "the same if its residues can form solids": [5.3, 81, 530, 1700, 6000, 280, 3.3], "Ni from the precursor alone, if its residues can form solids, and its carbon graphite, with no barrier": [5.0, 74, 480, 1700, 5900, 270, 3.3], "atoms from Al(C2H5)3 alone, in one dose after a long exposure of the clean face": [0.1, 4.1, 3.4, 52, 41, 25, 110], "still_changing_in_the_last_cycle": "50, 250 to 350 and 550 °C", "C left in broken ligands by its first dose": [0.85, 1.3, 1.3, 1.3, 1.5, 1.5, 2.6]}, "r²SCAN+rVV10": {"outcomes": {"50 to 100 °C": "no growth of Ni2Al3, with solid C favoured", "125 to 150 °C": "unlimited growth, off the film's composition, with solid C favoured", "175 °C": "unlimited growth, off the film's composition, with solid C favoured; the co-reactant by itself, from the clean face, goes on depositing its own metal", "200 °C": "unlimited growth, off the film's composition, with solid C favoured", "225 to 325 °C": "unlimited growth, with solid C favoured", "350 to 400 °C": "unlimited growth, with solid C favoured; the precursor by itself deposits more if its residues can form Ni3C (which is unstable to its elements at 300 °C, and so stands for an impure film)", "425 to 475 °C": "unlimited growth, with solid C favoured", "500 °C": "unlimited growth, with solid C favoured; the co-reactant by itself, from the clean face, goes on depositing its own metal", "525 to 600 °C": "unlimited growth, off the film's composition, with solid C favoured; the co-reactant by itself, from the clean face, goes on depositing its own metal", "625 to 650 °C": "unlimited growth, off the film's composition, with solid C favoured; a dose converts or removes nearly all of the main solid within reach, so the amounts may depend on that assumed depth; the co-reactant by itself, from the clean face, goes on depositing its own metal"}, "°C": [100, 150, 200, 250, 300, 350, 400], "Ni in a cycle": [0.091, 1.9, 7.7, 35, 47, 55, 370], "Al in a cycle": [0.012, 0.86, 6.6, 40, 62, 82, 500], "Ni from the precursor alone, with no sink for its carbon": [0, 0.92, 17, 200, 1900, 8300, 1700], "the same if its residues can form solids": [0, 0.84, 19, 150, 1400, 11000, 2700], "Ni from the precursor alone, if its residues can form solids, and its carbon graphite, with no barrier": [0, 0.82, 17, 150, 1400, 11000, 2700], "atoms from Al(C2H5)3 alone, in one dose after a long exposure of the clean face": [0, 0.26, 0.098, 1.5, 1.1, 3.2, 9.6], "still_changing_in_the_last_cycle": "200 to 350 °C", "C left in broken ligands by its first dose": [0.1, 0.64, 1.2, 1.4, 1.6, 1.5, 1.5], "at_100_°C_where_the_cycles_give_no_growth": {"left_on_each_nm2": {"Ni(CO)2*": 3.2, "C2H5*": 0.44, "Ni(CO)*": 0.3, "O*": 0.1}, "most_limiting_step": "Ni(CO)2* → Ni(CO)* + CO*, in the dose and purge of Al(C2H5)3. Its barrier on the bare face is 1.10 eV. Made ten times faster both ways, it raises the growth a few cycles later from 0.093 to 0.22, the most of 14 tried that pile up no residue. Over the last 20 of 200 more cycles the mean growth is 0.19 with that haste, and 0.073 without."}}, "optB88-vdW": {"outcomes": {"50 to 225 °C": "unlimited growth, off the film's composition, with solid C favoured", "250 °C": "unlimited growth, off the film's composition, with solid C favoured; the co-reactant by itself, from the clean face, goes on depositing its own metal", "275 °C": "unlimited growth, off the film's composition, with solid C favoured", "300 °C": "unlimited growth, with solid C favoured; a dose converts or removes nearly all of the main solid within reach, so the amounts may depend on that assumed depth; the precursor by itself deposits more if its residues can form Ni3C (which is unstable to its elements at 300 °C, and so stands for an impure film)", "325 to 350 °C": "unlimited growth, with solid C favoured; a dose converts or removes nearly all of the main solid within reach, so the amounts may depend on that assumed depth", "375 to 400 °C": "unlimited growth, off the film's composition, with solid C favoured; a dose converts or removes nearly all of the main solid within reach, so the amounts may depend on that assumed depth", "425 °C": "unlimited growth, with solid C favoured; a dose converts or removes nearly all of the main solid within reach, so the amounts may depend on that assumed depth", "450 to 475 °C": "unlimited growth, with solid C favoured; a dose converts or removes nearly all of the main solid within reach, so the amounts may depend on that assumed depth; the co-reactant by itself, from the clean face, goes on depositing its own metal", "500 to 650 °C": "unlimited growth, off the film's composition, with solid C favoured; a dose converts or removes nearly all of the main solid within reach, so the amounts may depend on that assumed depth; the co-reactant by itself, from the clean face, goes on depositing its own metal"}, "°C": [100, 150, 200, 250, 300, 350, 400], "Ni in a cycle": [5.4, 250, 960, 240, 340, 1000, 3800], "Al in a cycle": [0.21, 4.3, 50, 64, 430, 1100, 2700], "Ni from the precursor alone, with no sink for its carbon": [22, 310, 1600, 5300, 25, 2.4, 2.3], "the same if its residues can form solids": [24, 350, 1500, 140, 230, 1.9, 0.68], "Ni from the precursor alone, if its residues can form solids, and its carbon graphite, with no barrier": [21, 300, 1300, 140, 200, 1.9, 0.67], "atoms from Al(C2H5)3 alone, in one dose after a long exposure of the clean face": [0.082, 3.7, 6.3, 89, 40, 54, 230], "still_changing_in_the_last_cycle": "200 to 225, 275 to 325 and 400 to 550 °C", "C left in broken ligands by its first dose": [1.5, 1.7, 1.7, 1.8, 2.0, 2.6, 3.2]}, "RPBE": {"outcomes": {"50 to 100 °C": "no growth of Ni2Al3, with solid C favoured", "125 °C": "no growth of Ni2Al3, with solid Al4C3 favoured; the co-reactant by itself, from the clean face, goes on depositing its own metal", "150 to 300 °C": "the cycles deposit an excess of the co-reactant's metal, with solid Al4C3 favoured; the co-reactant by itself, from the clean face, goes on depositing its own metal", "325 to 650 °C": "the cycles deposit an excess of the co-reactant's metal, with solid C favoured; the co-reactant by itself, from the clean face, goes on depositing its own metal"}, "°C": [100, 150, 200, 250, 300, 350, 400], "Ni in a cycle": [0, 0.031, 0, 0, 0, 0, 0], "Al in a cycle": [0, 1.2, 6.0, 79, 39, 3.5, 1.6], "Ni from the precursor alone, with no sink for its carbon": [0, 0.025, 0.025, 0.036, 0.028, 0.029, 0.025], "Ni from the precursor alone, if its residues can form solids, and its carbon graphite, with no barrier": [0, 0.029, 0.025, 0.05, 0.034, 0.029, 0.028], "atoms from Al(C2H5)3 alone, in one dose after a long exposure of the clean face": [0, 1.1, 2.8, 27, 1.6, 0.35, 0.98], "still_changing_in_the_last_cycle": "125, 175 to 200 and 250 to 400 °C", "C left in broken ligands by its first dose": [0.088, 0.057, 0.02, 0.009, 0, 0, 0], "at_125_°C_where_the_cycles_give_no_growth": {"left_on_each_nm2": {"Al*": 9.4, "Al(C2H5)*": 3.7, "C2H5*": 1.8, "H*": 0.32}, "most_limiting_step": "Ni(CO)4* → Ni(CO)3* + CO*, in the dose and purge of Ni(CO)4. Its barrier on the bare face is 0.23 eV. Made ten times faster both ways, it raises the growth a few cycles later from 0.025 to 0.2, the most of 3 tried that pile up no residue. Over the last 20 of 200 more cycles the mean growth is 0.12 with that haste, and 0.023 without."}}, "rev-vdW-DF2, if every adsorbate crowds every other": {"50 to 75 °C": "no growth of Ni2Al3, with solid C favoured", "100 to 275 °C": "unlimited growth, off the film's composition, with solid C favoured", "300 to 400 °C": "unlimited growth, off the film's composition, with solid C favoured; the precursor by itself deposits more if its residues can form Ni3C (which is unstable to its elements at 300 °C, and so stands for an impure film)", "425 to 475 °C": "unlimited growth, off the film's composition, with solid C favoured; the co-reactant by itself, from the clean face, goes on depositing its own metal; the precursor by itself deposits more if its residues can form Ni3C (which is unstable to its elements at 300 °C, and so stands for an impure film)", "500 °C": "unlimited growth, with solid C favoured; the co-reactant by itself, from the clean face, goes on depositing its own metal; the precursor by itself deposits more if its residues can form Ni3C (which is unstable to its elements at 300 °C, and so stands for an impure film)", "525 to 550 °C": "unlimited growth, off the film's composition, with solid C favoured; the co-reactant by itself, from the clean face, goes on depositing its own metal; the precursor by itself deposits more if its residues can form Ni3C (which is unstable to its elements at 300 °C, and so stands for an impure film)", "575 to 650 °C": "unlimited growth, off the film's composition, with solid C favoured; the co-reactant by itself, from the clean face, goes on depositing its own metal"}}, "one_simulated_cycle": {"about": "Cycle 100 of rev-vdW-DF2's simulation at 50 °C, on each nm². Only the largest amounts are given.", "doses": [{"dose": "Ni(CO)4", "gases_given_off_less_taken_up": {"CO(g)": 0.39, "Ni(CO)4(g)": -0.26, "Al(C2H5)3(g)": 0.17}, "left_after_its_purge": {"Ni*": 12, "C2H5*": 2.5, "Ni(CO)2*": 1.4, "Ni(CO)*": 0.89, "O*": 0.16, "C*": 0.16}, "change_in_solids": {"Ni(s)": 0.062}}, {"dose": "Al(C2H5)3", "gases_given_off_less_taken_up": {"CO(g)": 0.63, "Al(C2H5)3(g)": -0.14, "[Al(C2H5)3]2(g)": -0.019, "C2H6(g)": 0.0076, "C2H4(g)": 0.0068}, "left_after_its_purge": {"Ni*": 12, "C2H5*": 2.7, "Ni(CO)*": 1.1, "Ni(CO)2*": 0.93, "Al(C2H5)2*": 0.17, "O*": 0.16}, "change_in_solids": {"Ni(s)": 0.18}}], "atoms_still_piling_up_in_each_cycle": {"O": 0.015, "Ni": 0.01}}, "simulated_window_up_to_400_°C": {"rev-vdW-DF2": "none", "r²SCAN+rVV10": "none", "optB88-vdW": "none", "RPBE": "none", "agreement": "No functional has one.", "rev-vdW-DF2, if every adsorbate crowds every other": "none"}}